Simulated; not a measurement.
{"formula": "Rb3Ag2Cl5", "space_group": "Immm", "property": "relaxed structure and formation energy", "method": {"name": "r²SCAN+rVV10", "program": "dft"}, "notes": ["A learned potential took the relaxation's first steps, and DFT finished it. No distortion of lower symmetry was looked for, except any that an order of spins or orbitals brings, so the crystal may be unstable against one.", "The hull is built from a list of measured and predicted phases of these elements, in the same method. Most of those were relaxed by a learned potential and then loosely by DFT, which in a few left the potential's cell as it was.", "In our tests the cohesive energies of 22 transition metals missed by 0.4 eV per atom on average, and a compound carries its elements' errors in proportion.", "A label such as Rb1 counts that element's sites, in the structure's order.", "The formation energy is relative to bcc Rb, fcc Ag and Cl₂ molecules.", "Our list of phases has no other structure of this formula, so none was compared.", "r²SCAN+rVV10 puts Cu's and Ag's filled d levels too high, so such a compound's gap is typically 1 to 2 eV too narrow, and can close."], "structure": {"cell": {"a": 3.97, "b": 5.485, "c": 24.874}, "sites": [["Rb", "2a", 0, 0, 0], ["Rb", "4j", 0.5, 0, 0.3869], ["Ag", "4j", 0.5, 0, 0.2101], ["Cl", "2c", 0.5, 0.5, 0], ["Cl", "4i", 0, 0, 0.2819], ["Cl", "4j", 0.5, 0, 0.1077]], "relaxed_in": "r²SCAN+rVV10", "before_relaxation": {"source": "a calculated one, made by putting other elements into a structure from the Materials Project or the Crystallography Open Database and relaxing it with the learned potential PET-OMat", "space_group": "Immm", "cell": {"a": 4.159, "b": 5.769, "c": 24.901}, "sites": [["Rb", "2a", 0, 0, 0], ["Rb", "4j", 0.5, 0, 0.384], ["Ag", "4j", 0.5, 0, 0.2117], ["Cl", "2c", 0.5, 0.5, 0], ["Cl", "4i", 0, 0, 0.2784], ["Cl", "4j", 0.5, 0, 0.1094]]}}, "values": {"formation_energy_eV_per_atom": -1.637, "energy_above_hull_meV_per_atom": 10, "cohesive_energy_eV_per_atom": 3.18, "band_gap_eV": 2.63, "gap_is_direct": false, "least_direct_gap_eV": 3.37, "density_g_per_cm3": 3.98, "volume_Å3_per_atom": 27.08, "magnetic_order": "none", "dimensions_of_bonding": 3, "is_polar": false, "nearest_neighbours_Å": {"Ag–Cl": 2.55, "Rb–Cl": 3.28}, "neighbours": {"Rb1": "8 Cl (4 at 3.33 and 4 at 3.39 Å) [RbCl₈ cube]", "Rb2": "8 Cl (2 at 3.28, 4 at 3.39 and 2 at 3.44 Å) [RbCl₈ cube]", "Ag": "5 Cl (1 at 2.55, 2 at 2.67 and 2 at 2.75 Å) [distorted AgCl₅ trigonal bipyramid]", "Cl1": "8 Rb (4 at 3.39 and 4 at 3.44 Å)", "Cl2": "4 Ag (2 at 2.67 and 2 at 2.75 Å) and 2 Rb at 3.28 Å", "Cl3": "1 Ag at 2.55 Å and 6 Rb (2 at 3.33 and 4 at 3.39 Å)"}, "shortest_distances_of_other_pairs_Å": {"Ag–Ag": 3.92, "Rb–Rb": 3.93}, "lowest_mixture_of_other_formulas": [{"formula": "Rb2AgCl3", "space_group": "Pnma", "share_of_atoms": 0.9, "formation_energy_eV_per_atom": -1.755, "structure_is_from": "the Materials Project"}, {"formula": "AgCl", "space_group": "Fm-3m", "share_of_atoms": 0.1, "formation_energy_eV_per_atom": -0.673, "structure_is_from": "the Materials Project"}], "energy_above_that_mixture_meV_per_atom": 10}, "notes_on_the_results": {"notes": ["Through its 5 Cl, Ag shares edges with 4 Ag, and corners with 4 Ag (Ag–Cl–Ag 96 to 172°). That count leaves out Rb.", "No moments survive from a start with parallel spins.", "The band gap is indirect, from the zone-boundary point k = (0.5, 0.5, 0) to Γ. The least direct gap lies at Γ. Here k is in the reciprocal axes of the conventional cell."], "on_the_method": {"known_error": "On compounds with a large volume per atom in our tests, it missed measured formation enthalpies by 0.06 eV per atom and volumes by 1.7% on average. Its competing phases and elements may have used any of our builds. Put on one zero, their energies agreed within 0.13 meV per atom in nine of ten, but about one magnetic run in fifty ended in another state."}}, "run_times": {"relaxation_and_ground_state": ["The learned potential PET-MAD, first guess at the structure, which DFT may not use (10 atoms): 11 s on 4 vCPUs (AMD EPYC).", "r²SCAN+rVV10 single point, 2 runs (10 atoms): 7 s (160 k-points) and 10 s (40 k-points, spin-polarised) on 4 vCPUs (AMD EPYC).", "r²SCAN+rVV10 relaxation (10 atoms, 40 k-points, 6 steps): 8 s on 4 vCPUs (AMD EPYC).", "r²SCAN+rVV10 single point with band energies (10 atoms, 48 k-points, bands at 61 k-points): 8 s on 16 vCPUs (Intel Xeon).", "r²SCAN+rVV10 single point with band energies (10 atoms, 48 k-points, bands at 13 k-points): 7 s on 4 vCPUs (AMD EPYC).", "Together these used 5.0 vCPU-minutes."]}}